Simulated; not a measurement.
{"formula": "Rb2Ac2NpS6", "space_group": "C2/m", "property": "band gap", "method": {"name": "HSE06, without phonons or spin–orbit coupling", "program": "dft", "known_error": "We have no test on such magnets, and in our tests on four magnetic dioxides of actinides HSE06 missed the measured gap by 0.3 eV on average."}, "notes": ["The least direct gap is taken within one spin.", "Spin–orbit coupling, which is left out, splits a partly filled f shell, and may change this gap markedly.", "Coordinates of k are in the reciprocal axes of the conventional cell.", "The remaining notes are on the crystal's structure and ground state.", "A partly filled 5f shell has several states in r²SCAN, and a calculation can end in one that is up to 0.1 eV per atom above the lowest, with another gap and another ranking of the magnetic orders.", "The ground state's moments on neptunium are the spins alone, without the orbital moments that spin–orbit coupling brings. The real moments on neptunium, and their order, may be quite different, or they may vanish.", "r²SCAN puts the filled 5f levels of neptunium too high and the empty ones too low, so the real gap may be much wider than r²SCAN's.", "r²SCAN+rVV10 can choose the wrong magnetic order, or give one to a crystal that really has none."], "caution": "The crystal's structure or ground state is in some doubt; see the notes after the results.", "values": {"band_gap_eV": 2.82, "gap_type": "indirect, but nearly direct", "valence_top_at": "zone-boundary point k = (0, 1, 0.5)", "conduction_bottom_at": "zone-boundary point k = (0.5, 0.5, −0.5)", "least_direct_gap_eV": 2.83, "least_direct_gap_at": "zone-boundary point k = (0, 1, 0.5)", "band_gap_with_spin_orbit_eV": null}, "structure": {"cell": {"a": 7.511, "b": 12.801, "c": 8.065, "beta": 108.03}, "sites": [["Rb", "4g", 0, 0.1707, 0], ["Ac", "4h", 0, 0.335, 0.5], ["Np", "2c", 0, 0, 0.5], ["S", "4i", 0.2359, 0, 0.3049], ["S", "8j", 0.2182, 0.1558, 0.6942]], "relaxed_in": "r²SCAN+rVV10", "starting_structure": "a calculated one from the Alexandria database"}, "ground_state": {"method": "r²SCAN+rVV10", "program": "dft", "energy_above_hull_meV_per_atom": 70, "band_gap_eV": 1.45, "band_gap_with_spin_orbit_eV": 1.3, "magnetic_order": "ferromagnetic", "kind_of_order_is_decided_in_this_method": false}, "notes_on_the_results": {"notes": ["Both edges belong to the majority spin.", "HSE06 with spin–orbit coupling isn't set up here for magnets. The change that the coupling makes in r²SCAN+rVV10 would leave a gap of 2.67 eV, but what it does to this partly filled shell there needn't hold in HSE06.", "The remaining notes are on the crystal's structure and ground state.", "The magnetic order is undecided, since the lowest states are too close to rank with confidence. The spins lie 7.4 Å or more apart and hardly couple, so they would be paramagnetic at all but the lowest temperatures.", "The gap depends on the order: in r²SCAN+rVV10 and on the same k-points, another state, with opposed spins and no net moment, has a gap that is 0.08 eV wider."]}, "run_times": {"this_property": ["HSE06 single point with band energies, 2 runs (11 atoms, 3×3×3 k-mesh, bands at 6 k-points, spin-polarised): 6.8 to 8.4 min each on 32 vCPUs (Intel Xeon).", "PBEsol+U single point, 3 runs (11 atoms, 8 k-points, spin-polarised): 19 to 83 s each on 4 vCPUs (Intel Xeon), summing to 2.2 min.", "PBEsol+U search for the lowest filling of the orbitals (11 atoms, 8 k-points, spin-polarised, light settings): 56 s on 4 vCPUs (Intel Xeon).", "Together these used 8.3 vCPU-hours."]}}